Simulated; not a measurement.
{"formula": "La2ScNi9", "space_group": "R-3m", "property": "electric field gradients and quadrupole couplings", "method": {"name": "r²SCAN", "program": "our DFT code", "known_error": "In our tests on 74 crystals, none a known magnet or with a U, 83 quadrupole couplings lay typically 10% from the measured ones, but small ones can be far off, and in four salts with nearly degenerate d orbitals Fe's Mössbauer splittings were mostly 1.6 to 3 times too large."}, "notes": ["The gradients are for atoms at rest. Vzz is the tensor's principal value of largest size. A coupling is the size of eQVzz/h, for the isotope's tabulated quadrupole moment Q (Stone, IAEA, INDC(NDS)-0833, 2021). A site's number counts its element's sites in the structure's order.", "The gradients are those of the magnetic state, whose order, uneven filling of the orbitals or slight distortion can give a site a gradient or an asymmetry that the structure's symmetry forbids. Where it makes a site's atoms differ, the largest is given. An NQR line leaves out the hyperfine field of that order, which would split it."], "caution": "Some of these results are doubtful; see the notes after them.", "values": {"sites": {"La": {"Vzz_1e21_V_per_m2": -5.75, "asymmetry": 0.0, "isotope": "139La", "quadrupole_coupling_size_MHz": 28.6, "highest_NQR_line_MHz": 6.13}, "Sc": {"Vzz_1e21_V_per_m2": 4.27, "asymmetry": 0.0, "Vzz_axis": "along c", "isotope": "45Sc", "quadrupole_coupling_size_MHz": 22.7, "highest_NQR_line_MHz": 4.87}, "Ni1": {"Vzz_1e21_V_per_m2": -5.32, "asymmetry": 0.0, "isotope": "61Ni", "quadrupole_coupling_size_MHz": 20.8, "highest_NQR_line_MHz": 10.4}, "Ni2": {"Vzz_1e21_V_per_m2": 1.99, "asymmetry": 0.0, "isotope": "61Ni", "quadrupole_coupling_size_MHz": 7.79, "highest_NQR_line_MHz": 3.9}, "Ni3": {"Vzz_1e21_V_per_m2": -3.04, "asymmetry": 0.44, "isotope": "61Ni", "quadrupole_coupling_size_MHz": 11.9, "highest_NQR_line_MHz": 6.13}}}, "structure": {"cell": {"a": 4.89, "c": 24.987}, "sites": [["La", "6c", 0, 0, 0.1359], ["Sc", "3a", 0, 0, 0], ["Ni", "3b", 0, 0, 0.5], ["Ni", "6c", 0, 0, 0.3329], ["Ni", "18h", 0.1663, 0.8337, 0.4104]], "relaxed_in": "r²SCAN", "starting_structure": "a calculated one from the Alexandria database"}, "ground_state": {"method": "r²SCAN", "program": "our DFT code", "energy_above_hull_meV_per_atom": 53, "magnetic_order": "antiferromagnetic", "kind_of_order_is_decided_in_this_method": false}, "notes_on_the_results": {"notes": ["The gradient at Ni1, Ni2 and Ni3 is less sure than the known error says. In our repeats of gradients over 0.3 × 10²¹ V/m² that passed our other checks, our DFT code's and VASP's sizes differed by over a quarter at 17 of 48 sites of Ni and 12 of 44 of Ir, against 4% of all others.", "At La, Ni1, Ni2 and Ni3, a coarser mesh of k-points may change the gradient by up to a quarter, or by 0.04 × 10²¹ V/m² where it is small.", "The remaining notes are on the crystal's structure and ground state.", "The magnetic order is undecided, since the lowest states are too close to rank with confidence. DFT often gives a metal weak moments that the real one lacks, so this one's may not be real."]}, "run_times": {"this_property": ["Our DFT code, r²SCAN single point with electric field gradients, 2 runs (24 atoms, spin-polarised): 3.1 min (256 k-points) and 5.2 min (675 k-points) on 16 vCPUs (Intel Xeon)."]}}